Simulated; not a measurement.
{"formula": "Li2Ca3Cl8", "space_group": "Cmce", "property": "orbital make-up of the electronic states", "method": {"name": "r²SCAN+rVV10, with Löwdin's projections of the states", "program": "our DFT code", "known_error": "In our tests on 61 crystals, our DFT code and VASP agreed within 0.05 eV on a centre and 1 point on a share nine times in ten, but another choice of orbitals often changes a share by 10 to 60% of itself, and typically moves a centre by 0.1 eV, or by 0.3 for an early metal's d and 0.7 for a metal's p."}, "notes": ["Our DFT code projects the states on free atoms' orbitals, made orthogonal by Löwdin's method, and our own script averages over energy, so counts and shares are approximate.", "A shell's centre is the mean energy of the middle 80% of its filled states, over all its element's atoms, and its marks are the means around their 10% and 90% points. Its count includes its share of the bonds, so a formally empty shell has one too.", "Energies are from the valence-band top, and states are counted down to −17 eV. A shell may have gaps between its marks, so its centre is a mean and needn't be a level. Weight in a distant band can pull a mark far out, and the centre too.", "The shares of the highest filled and the lowest empty state are means over any states that are degenerate with them. Those within 0.3 eV can differ, since a flatter band nearby can outweigh that state.", "The rest of the states lies in shells that aren't named, such as most elements' outer s, or in no orbital, as between the atoms. Most metals' empty p shells aren't projected on, so their neighbours' counts and shares take in part of that weight.", "The empty d shell of Ca is projected on for the shares, and not for the counts.", "The d shell of Ca is wide enough to take in part of the neighbours' states, so its weight in the filled states can be too high.", "The remaining notes are on the crystal's structure and ground state.", "The gap of a halide in r²SCAN+rVV10 is typically 25 to 35% too narrow, by our tests."], "values": {"filled_shells": {"Cl 3p": {"electrons_per_atom": 5.8, "centre_eV": -1.29, "lower_mark_eV": -2.3, "upper_mark_eV": -0.4}}, "shares_within_0.3_eV_of_the_valence_band_top_percent": {"Cl 3p": 98, "Ca 3d": 1, "the rest": 1}, "shares_within_0.3_eV_of_the_conduction_band_bottom_percent": {"Ca 3d": 83, "Cl 3p": 5, "the rest": 12}, "shares_of_the_highest_filled_state_percent": {"Cl 3p": 99, "Ca 3d": 1}, "shares_of_the_lowest_empty_state_percent": {"Ca 3d": 84, "Cl 3p": 4, "the rest": 12}}, "structure": {"cell": {"a": 8.061, "b": 14.956, "c": 10.864}, "sites": [["Li", "8f", 0, 0.1129, 0.3929], ["Ca", "4a", 0, 0, 0], ["Ca", "8e", 0.25, 0.3481, 0.25], ["Cl", "8f", 0, 0.0198, 0.7485], ["Cl", "8f", 0, 0.2308, 0.2494], ["Cl", "16g", 0.2478, 0.1235, 0.9966]], "relaxed_in": "r²SCAN+rVV10", "starting_structure": "a calculated one from the Alexandria database"}, "ground_state": {"method": "r²SCAN+rVV10", "program": "our DFT code", "energy_above_hull_meV_per_atom": 36, "magnetic_order": "none"}, "run_times": {"this_property": ["Our DFT code, r²SCAN+rVV10 single point with density of states, 2 runs (26 atoms, 48 k-points, 320-point k-mesh for the density of states): 69 to 77 s each on 16 vCPUs (Intel Xeon).", "Of these, the runs added for the analysis of the shells (methods run: r²SCAN+rVV10) used 18 vCPU-minutes.", "Of these, the runs added for the analysis of the band edges (methods run: r²SCAN+rVV10) used 21 vCPU-minutes.", "A calculation may also rest on runs that weren't added for it."]}}